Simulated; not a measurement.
{"formula": "NbNi2B2", "space_group": "Cmc2_1", "property": "optical response and colour of a metal", "method": {"name": "r²SCAN", "program": "dft", "known_error": "In our tests on 21 metals, its reflectance near 633 nm missed the measured one by 4 percentage points in the median, but by 19 to 28 in copper, TiN and AuAl₂, and in an earlier test by 38 in VN."}, "notes": ["The spectrum is that of independent particles, without local fields or spin–orbit coupling. The free electrons' damping isn't calculated, but taken as 0.1 eV. The transitions between bands are smeared by 0.1 eV, and their lifetimes, which would smooth peaks and dips, are left out.", "A reflectance is a flat surface's at normal incidence, and the colour is that of its mirror reflection in daylight. They and ε are means over polarisations. The film is free-standing and has that mean ε, and the sunlight is AM1.5G. The sphere is far smaller than the wavelength, and a value for a range is a mean over photon energy.", "The lowest plasmon is taken as the first energy at which ε₁ rises through zero with an ε₂ under 2, or under 5 if that zero is sharp. The strongest peak of energy loss can lie far higher. Over 8 eV ε₁ often grazes zero, so the plasmon can be many eV wide, and another zero could have counted. Its energy hasn't been tested against measurement."], "caution": "The crystal's structure or ground state is in some doubt; see the notes after the results.", "values": {"unscreened_plasma_energy_of_free_electrons_eV": 3.3, "least_unscreened_plasma_energy_over_polarisations_eV": 2.55, "polarisation_of_plasmon_and_onset": "along c", "lowest_plasmon_eV": 21.82, "interband_onset_eV": null, "reflectance_percent": {"450 nm": 49, "550 nm": 53, "633 nm": 55, "650 nm": 55}, "permittivity_at_633_nm": {"ε1": 0.12, "ε2": 23}, "interband_ε2": {"0.5 eV": 59, "0.75 eV": 56, "1 eV": 44, "1.25 eV": 37, "1.5 eV": 32, "2 eV": 22, "3 eV": 14, "5 eV": 11}, "colour_CIELAB": {"L*": 78, "a*": 1, "b*": 4, "C*": 4}, "sunlight_absorbed_by_an_opaque_piece_percent": 42, "daylight_through_a_10_nm_film_percent": 23, "width_of_hyperbolic_range_eV": 0.0, "absorption_of_a_small_sphere_in_water_um2_per_um3": {"400 to 700 nm": 14, "700 to 1350 nm": 4.3}, "mean_interband_ε2_from_800_to_2500_nm": 45}, "structure": {"cell": {"a": 3.239, "b": 9.597, "c": 6.261}, "sites": [["Nb", "4a", 0, 0.0847, 0], ["Ni", "4a", 0, 0.1887, 0.3924], ["Ni", "4a", 0, 0.3813, 0.1516], ["B", "4a", 0, 0.2601, 0.699], ["B", "4a", 0, 0.4332, 0.8097]], "relaxed_in": "r²SCAN", "starting_structure": "a calculated one from the Alexandria database"}, "ground_state": {"method": "r²SCAN", "program": "dft", "energy_above_hull_meV_per_atom": 29, "magnetic_order": "none"}, "notes_on_the_results": {"notes": ["The free electrons' plasma energy is 3.30 eV (2.6 along a, 2.9 along b and 4.2 along c). The plasmon is given for light polarised along c, where the crystal conducts best. That polarisation's ε₁ first rises through zero at 0.70 eV, but with an ε₂ of 38 that is too damped to count as a plasmon. The lowest zero that is sharp, or has little loss, is the plasmon at 21.82 eV.", "For light polarised along c, the ε₂ of the transitions between bands is already over 1 at 0.3 eV, the lowest energy that is looked at, so no onset is given. A clear window, in which it stays under 1 just above the plasmon, is looked for only where the plasmon lies under 5 eV.", "At 633 nm, by axis, ε is 0.52 + 22i along a, −0.97 + 29i along b and 0.81 + 17i along c. Depending on the polarisation, it reflects 55% along a, 60% along b and 50% along c, a contrast of 10 points.", "The absorption of a small sphere of it in water has no strong, clear peak between 0.5 and 5 eV, but rises to 42 μm² per μm³ by 5 eV. The sphere's plasmon needs ε₁ near −3.5 and a small ε₂.", "From 4.61 eV to 5.78 eV, ε₁ is negative for one polarisation and positive for another, and that is the widest of several such stretches. But to count as hyperbolic it has to be larger in size than ε₂ in both, and no such range is 0.05 eV wide. Within that stretch it comes nearest at 5.10 eV, where ε is −1.6 + 11i along a, 1.6 + 10i along b and 0.81 + 11i along c.", "The remaining notes are on the crystal's structure and ground state.", "Another structure of this formula, one from Alexandria in space group I4/mmm, lies 16 meV per atom below the crystal."]}, "run_times": {"this_property": ["r²SCAN single point with independent-particle optics (10 atoms, 600 k-points, 300-point k-mesh for the optics, 120 bands, k·p interpolation between the k-points): 2.8 min on 4 vCPUs (Intel Xeon)."]}}